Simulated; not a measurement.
{"material": "amorphous B₀.₅Ga₀.₅O₁.₂₉N₀.₁₄ on InGaP₂", "family": "amorphous insulators on silicon, germanium and other cubic channels", "design": {"channel": "InGaP2", "host": "Ga", "guest": "B", "share": 0.5, "nitrogen": 0.1}, "what": "one cell of amorphous B₀.₅Ga₀.₅O₁.₂₉N₀.₁₄", "formula": "Ga27B27N8O69", "method": "Quenched from the melt with the learned potential PET-MAD, which also gave the vibrations, and relaxed with its cell in r²SCAN (our DFT code). The gap with vibrations is from one snapshot, so its difference from the gap at rest is noisy. A gap is at Γ. It passes over one filled level for every 20 anions, and up to as many empty ones that are spread over fewer than ten atoms. The optical permittivity is from r²SCAN in VASP.", "check_against_measurements": {"summary": "This method failed its check, against internal photoemission from one group on 12 channels and photoemission from seven groups on silicon. Between channels, a change in the insulator's conduction edge over the channel's valence edge was 0.68 eV off (root mean square), where 0.5 was allowed and predicting no change gives 0.70. A change of insulator was 0.69 eV off for electrons, against 0.64, and 0.87 for holes, against 0.92. Without silica, both were about twice as far off as predicting no change. Against internal photoemission, the conduction edges of insulators other than silica lay 0.5 eV too low on silicon, on average, and 0.5 eV too high on germanium. Barriers for holes were 0.7 eV too high on average, and Al₂O₃'s and HfO₂'s on silicon 0.9 to 2.3 eV too high. Nine of the alloy channels weren't compared, SiGe among them. The channel's gap, which the barrier for electrons subtracts, is unchecked, as are the density, the permittivity and the bonds.", "properties": {}}, "caveats": ["By our own rule, a cell is partly crystallised if its cations' strongest Bragg peak is over half a perfect crystal's. Glassy ones have 0.15 to 0.4 of it, and some lie between.", "The hybrid's gaps of these glasses can miss those of real films by about 2 eV either way. Silica's is 9.9 eV against a measured 8.9 (Afanas'ev and Stesmans, 2000)."], "quench_ps": 14.1, "partly_crystallised": false, "density_g_cm3": 3.204, "optical_permittivity_zz": 2.676, "gap_ev": {"r2scan": 3.592, "hse06": 4.748, "dielectric_dependent_pbe0": 6.723, "dielectric_dependent_pbe0_with_vibrations": 6.482}, "cations": {"B": {"anions_around": 2.963, "median_bond_angstrom": 1.37}, "Ga": {"anions_around": 4.111, "median_bond_angstrom": 1.879}}, "largest_force_left_ev_angstrom": 0.093, "structure_from_learned_potential": {"lattice_angstrom": [[12.115, 0.0, 0.0], [0.0, 12.115, 0.0], [0.0, 0.0, 12.115]], "sites_fractional": [["O", 0.5105, 0.7135, 0.4968], ["Ga", 0.1054, 0.7109, 0.1733], ["O", 0.3443, 0.5962, 0.2992], ["O", 0.2005, 0.8779, 0.9106], ["Ga", 0.2766, 0.1481, 0.5926], ["N", 0.4117, 0.1498, 0.6602], ["B", 0.9665, 0.6156, 0.6181], ["O", 0.4144, 0.7381, 0.1895], ["B", 0.7021, 0.7888, 0.312], ["O", 0.2838, 0.4412, 0.8769], ["O", 0.7457, 0.7669, 0.82], ["Ga", 0.6474, 0.7145, 0.9258], ["O", 0.9476, 0.675, 0.2083], ["N", 0.4591, 0.1757, 0.0483], ["B", 0.1106, 0.4645, 0.3364], ["Ga", 0.1009, 0.7667, 0.8963], ["N", 0.5811, 0.0031, 0.8388], ["O", 0.17, 0.2318, 0.4007], ["O", 0.9629, 0.1351, 0.442], ["B", 0.3186, 0.5007, 0.3519], ["O", 0.7988, 0.642, 0.0013], ["Ga", 0.142, 0.1167, 0.1993], ["O", 0.3854, 0.45, 0.4236], ["Ga", 0.7733, 0.673, 0.7075], ["O", 0.1414, 0.7953, 0.2877], ["O", 0.5062, 0.9054, 0.6542], ["Ga", 0.7015, 0.3111, 0.4293], ["Ga", 0.8205, 0.0525, 0.6781], ["B", 0.0431, 0.4738, 0.0126], ["O", 0.1564, 0.0748, 0.8715], ["O", 0.064, 0.5595, 0.2976], ["B", 0.2367, 0.9713, 0.8681], ["O", 0.7522, 0.9171, 0.6502], ["B", 0.6975, 0.8385, 0.1184], ["Ga", 0.4233, 0.1152, 0.1825], ["Ga", 0.8941, 0.7387, 0.0713], ["O", 0.152, 0.2137, 0.6421], ["O", 0.5471, 0.7492, 0.8084], ["Ga", 0.7186, 0.5356, 0.2875], ["B", 0.6021, 0.3936, 0.2119], ["O", 0.0569, 0.2343, 0.2394], ["Ga", 0.4752, 0.8584, 0.5152], ["B", 0.9553, 0.5842, 0.272], ["B", 0.3527, 0.4794, 0.8086], ["O", 0.9532, 0.8863, 0.521], ["Ga", 0.913, 0.4508, 0.4601], ["O", 0.6975, 0.6797, 0.2922], ["O", 0.1574, 0.4105, 0.6898], ["N", 0.6256, 0.4182, 0.3278], ["B", 0.5999, 0.6622, 0.5424], ["O", 0.6813, 0.7295, 0.5924], ["O", 0.7827, 0.4576, 0.9383], ["O", 0.0388, 0.3791, 0.3758], ["O", 0.0454, 0.4181, 0.9083], ["Ga", 0.5347, 0.0476, 0.9958], ["O", 0.9886, 0.5621, 0.5227], ["B", 0.1179, 0.308, 0.7013], ["Ga", 0.4932, 0.1754, 0.5335], ["B", 0.5173, 0.0243, 0.3776], ["Ga", 0.4893, 0.8607, 0.2126], ["B", 0.8416, 0.5362, 0.9875], ["B", 0.2536, 0.8077, 0.6329], ["B", 0.052, 0.3036, 0.8901], ["O", 0.0407, 0.7559, 0.0409], ["O", 0.5143, 0.103, 0.3009], ["Ga", 0.1092, 0.5152, 0.7885], ["B", 0.2399, 0.942, 0.4841], ["O", 0.8717, 0.5202, 0.3132], ["O", 0.1336, 0.4858, 0.0716], ["O", 0.161, 0.6218, 0.8874], ["O", 0.6842, 0.0811, 0.9873], ["O", 0.5487, 0.0433, 0.4831], ["Ga", 0.4577, 0.0299, 0.7427], ["O", 0.7956, 0.1343, 0.5535], ["O", 0.3303, 0.9909, 0.8172], ["O", 0.8968, 0.7135, 0.6183], ["O", 0.1814, 0.0244, 0.538], ["B", 0.4533, 0.5867, 0.9924], ["B", 0.722, 0.4946, 0.5808], ["Ga", 0.4139, 0.6895, 0.7881], ["O", 0.4168, 0.5333, 0.746], ["O", 0.0024, 0.5914, 0.7201], ["N", 0.7805, 0.4118, 0.5158], ["O", 0.9861, 0.8096, 0.8164], ["Ga", 0.0027, 0.8546, 0.6766], ["O", 0.769, 0.0976, 0.8095], ["O", 0.7444, 0.8454, 0.3955], ["B", 0.2709, 0.1904, 0.3683], ["O", 0.218, 0.4464, 0.3362], ["Ga", 0.0168, 0.0272, 0.5275], ["O", 0.5622, 0.331, 0.9704], ["O", 0.4573, 0.972, 0.1177], ["Ga", 0.059, 0.1219, 0.7562], ["O", 0.5322, 0.3189, 0.1687], ["O", 0.5653, 0.3011, 0.5025], ["O", 0.568, 0.5843, 0.9698], ["Ga", 0.6448, 0.4491, 0.9933], ["N", 0.6178, 0.5447, 0.5397], ["B", 0.3352, 0.6641, 0.2094], ["O", 0.8001, 0.2157, 0.3756], ["N", 0.98, 0.0203, 0.6819], ["B", 0.0829, 0.2706, 0.3391], ["O", 0.9439, 0.5212, 0.0375], ["O", 0.8075, 0.8482, 0.1157], ["B", 0.8517, 0.159, 0.4589], ["O", 0.4016, 0.5164, 0.0602], ["O", 0.6696, 0.4631, 0.1471], ["N", 0.0367, 0.27, 0.7812], ["O", 0.1449, 0.8196, 0.6319], ["O", 0.3139, 0.7404, 0.6947], ["O", 0.2436, 0.6573, 0.1361], ["O", 0.2387, 0.9335, 0.3747], ["O", 0.3829, 0.657, 0.9351], ["O", 0.0803, 0.2329, 0.974], ["B", 0.1419, 0.1358, 0.9708], ["B", 0.1552, 0.9044, 0.2986], ["O", 0.4798, 0.9136, 0.3632], ["Ga", 0.2568, 0.5561, 0.0066], ["B", 0.685, 0.0656, 0.8761], ["O", 0.3113, 0.8732, 0.546], ["B", 0.5186, 0.2762, 0.0579], ["O", 0.0976, 0.983, 0.2462], ["O", 0.3444, 0.1776, 0.4518], ["O", 0.7678, 0.5284, 0.6787], ["Ga", 0.5289, 0.4511, 0.4547], ["O", 0.1876, 0.0941, 0.0603], ["O", 0.6251, 0.811, 0.039], ["Ga", 0.8059, 0.8333, 0.5308], ["O", 0.2865, 0.1545, 0.2607], ["Ga", 0.63, 0.872, 0.7453], ["O", 0.6473, 0.8543, 0.2253]]}, "structure_after_r2scan": {"lattice_angstrom": [[11.814, 0.09, 0.213], [0.09, 11.943, -0.098], [0.213, -0.098, 12.459]], "sites_fractional": [["O", 0.5166, 0.7286, 0.5099], ["Ga", 0.0893, 0.7181, 0.1761], ["O", 0.3568, 0.592, 0.2897], ["O", 0.2325, 0.8721, 0.8902], ["Ga", 0.2631, 0.1398, 0.5912], ["N", 0.4041, 0.1452, 0.6489], ["B", 0.9985, 0.6181, 0.6392], ["O", 0.4098, 0.7281, 0.1632], ["B", 0.6946, 0.8059, 0.2977], ["O", 0.281, 0.4242, 0.8209], ["O", 0.7625, 0.7968, 0.8021], ["Ga", 0.6678, 0.7132, 0.9044], ["O", 0.9471, 0.6685, 0.2179], ["N", 0.4641, 0.1837, 0.0673], ["B", 0.1132, 0.469, 0.3483], ["Ga", 0.1379, 0.757, 0.9092], ["N", 0.5733, 0.0168, 0.8429], ["O", 0.1643, 0.231, 0.4072], ["O", 0.9663, 0.1345, 0.4642], ["B", 0.3219, 0.5046, 0.3515], ["O", 0.8186, 0.6546, 0.956], ["Ga", 0.1366, 0.117, 0.206], ["O", 0.3814, 0.4664, 0.4333], ["Ga", 0.7761, 0.6939, 0.6881], ["O", 0.1523, 0.793, 0.2821], ["O", 0.4796, 0.904, 0.684], ["Ga", 0.705, 0.3157, 0.4327], ["Ga", 0.8038, 0.0523, 0.6726], ["B", 0.0484, 0.4643, 0.0051], ["O", 0.1211, 0.0514, 0.8869], ["O", 0.0681, 0.5701, 0.3263], ["B", 0.2318, 0.982, 0.8746], ["O", 0.7148, 0.9329, 0.6317], ["B", 0.7092, 0.8381, 0.0892], ["Ga", 0.4305, 0.1135, 0.1935], ["Ga", 0.9133, 0.7801, 0.9834], ["O", 0.13, 0.1834, 0.6551], ["O", 0.5774, 0.7311, 0.7774], ["Ga", 0.7217, 0.5503, 0.2973], ["B", 0.6048, 0.4059, 0.2237], ["O", 0.0511, 0.2371, 0.2519], ["Ga", 0.4715, 0.8695, 0.5413], ["B", 0.9589, 0.5938, 0.2941], ["B", 0.3664, 0.472, 0.7806], ["O", 0.9277, 0.8862, 0.4883], ["Ga", 0.9149, 0.4585, 0.4779], ["O", 0.6912, 0.6948, 0.3124], ["O", 0.1236, 0.3842, 0.6817], ["N", 0.6315, 0.4268, 0.3355], ["B", 0.6104, 0.6695, 0.5348], ["O", 0.7124, 0.7292, 0.5561], ["O", 0.7947, 0.4569, 0.956], ["O", 0.038, 0.3841, 0.3858], ["O", 0.0453, 0.4065, 0.9032], ["Ga", 0.5314, 0.055, 0.999], ["O", 0.9998, 0.5549, 0.5491], ["B", 0.0879, 0.2834, 0.7052], ["Ga", 0.4848, 0.1633, 0.5193], ["B", 0.5063, 0.996, 0.3652], ["Ga", 0.4903, 0.8495, 0.1887], ["B", 0.8569, 0.5461, 0.976], ["B", 0.2509, 0.8021, 0.6447], ["B", 0.0303, 0.2898, 0.8921], ["O", 0.0567, 0.7666, 0.0424], ["O", 0.5143, 0.0936, 0.3122], ["Ga", 0.1336, 0.4926, 0.7892], ["B", 0.2376, 0.9293, 0.487], ["O", 0.8713, 0.5347, 0.3419], ["O", 0.1381, 0.452, 0.0652], ["O", 0.1782, 0.6065, 0.9019], ["O", 0.687, 0.0795, 0.9853], ["O", 0.5158, 0.0061, 0.4776], ["Ga", 0.4456, 0.047, 0.7539], ["O", 0.7829, 0.1372, 0.555], ["O", 0.3169, 0.0452, 0.8424], ["O", 0.9285, 0.7182, 0.6465], ["O", 0.171, 0.011, 0.5369], ["B", 0.4597, 0.5991, 0.9692], ["B", 0.7208, 0.5, 0.5868], ["Ga", 0.43, 0.6911, 0.7742], ["O", 0.4446, 0.531, 0.742], ["O", 0.0611, 0.6063, 0.7268], ["N", 0.7797, 0.4093, 0.529], ["O", 0.9982, 0.8082, 0.8575], ["Ga", 0.9947, 0.841, 0.7132], ["O", 0.7693, 0.0986, 0.8077], ["O", 0.7172, 0.8845, 0.3707], ["B", 0.2654, 0.1851, 0.3713], ["O", 0.223, 0.445, 0.3333], ["Ga", 0.0064, 0.007, 0.5304], ["O", 0.5757, 0.3337, 0.9911], ["O", 0.457, 0.9733, 0.1126], ["Ga", 0.0341, 0.0974, 0.7661], ["O", 0.5346, 0.3291, 0.184], ["O", 0.5586, 0.293, 0.493], ["O", 0.58, 0.5891, 0.9596], ["Ga", 0.6513, 0.4587, 0.0092], ["N", 0.6163, 0.5502, 0.544], ["B", 0.3329, 0.6572, 0.2031], ["O", 0.8086, 0.216, 0.3829], ["N", 0.9604, 0.9946, 0.6835], ["B", 0.078, 0.2733, 0.3485], ["O", 0.961, 0.5384, 0.0233], ["O", 0.8209, 0.8543, 0.0778], ["B", 0.853, 0.1606, 0.4675], ["O", 0.4023, 0.5179, 0.0226], ["O", 0.6666, 0.4818, 0.1592], ["N", 0.0087, 0.2485, 0.7901], ["O", 0.143, 0.8296, 0.6636], ["O", 0.3132, 0.7255, 0.6937], ["O", 0.2324, 0.6409, 0.1447], ["O", 0.2481, 0.9197, 0.3811], ["O", 0.4037, 0.6824, 0.9195], ["O", 0.0498, 0.2229, 0.9788], ["B", 0.1107, 0.1239, 0.9806], ["B", 0.1633, 0.9016, 0.305], ["O", 0.478, 0.8928, 0.3309], ["Ga", 0.2507, 0.5472, 0.022], ["B", 0.6844, 0.0703, 0.8772], ["O", 0.3054, 0.8608, 0.5519], ["B", 0.525, 0.2838, 0.0764], ["O", 0.1025, 0.986, 0.2656], ["O", 0.3371, 0.1682, 0.4527], ["O", 0.7669, 0.5444, 0.6782], ["Ga", 0.5276, 0.4543, 0.461], ["O", 0.1633, 0.0874, 0.0655], ["O", 0.6334, 0.8142, 0.013], ["Ga", 0.7774, 0.8655, 0.5014], ["O", 0.2845, 0.1519, 0.2651], ["Ga", 0.622, 0.8851, 0.7521], ["O", 0.6558, 0.8438, 0.194]]}, "run_times": ["r²SCAN and HSE06 on the channel's crystal in our DFT code (8 atoms): 85 s on 16 vCPUs (Intel Xeon).", "melt, quench and vibrations of the glass with PET-MAD, 6 runs (131 atoms): 3,171 to 3,318 s each on 4 vCPUs (AMD EPYC).", "r²SCAN relaxation of the glass in our DFT code, 6 runs (131 atoms): 313 to 1,326 s each on 16 vCPUs (Intel Xeon).", "levels of the glass in our DFT code, once with HSE06 and twice with dielectric-dependent PBE0, 6 runs (131 atoms): 345 to 1,066 s each on 16 vCPUs (AMD EPYC, Intel Xeon).", "melt and quench of the insulator on the channel with PET-MAD, 10 runs (265 atoms): 756 to 1,950 s each on 16 vCPUs (AMD EPYC, Intel Xeon).", "r²SCAN relaxation of the stack in our DFT code, 10 runs (265 atoms): 202 to 1,606 s each on 16 vCPUs (AMD EPYC, Intel Xeon)."]}